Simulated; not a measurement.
{"formula": "Ba2ThTcO6", "space_group": "Fm-3m", "property": "magnetocrystalline anisotropy and orbital moments", "method": {"name": "r²SCAN with spin–orbit coupling, in the projected form, by second variation", "program": "dft", "known_error": "On insulators with first-row d³ or high-spin d⁵ ions in our tests, it missed the measured anisotropy by up to 0.35 meV per magnetic atom. On eight of those in the DFT code, second variation missed by up to 0.13 meV, which was half of that crystal's measured value, and gave the wrong sign for one with a tiny anisotropy. r²SCAN has no unique form for spins that can tilt. On 60 random magnets with small cells, in the DFT code but with older PAW data and coarser k-meshes, the spin–orbit part in its multicollinear form, which we trust less, differed from the projected form's by a median of 21%, and had the other sign for 6. In the projected form, second variation came within 10% of self-consistent runs for 56 of the 58 of those that had both."}, "notes": ["These values belong to the calculated collinear order, which may well not be the real one, and another order would have others.", "With so heavy an element, second variation can be a third off a self-consistent result.", "With 4d and 5d ions we have set three insulators against measurements, whose sizes are uncertain by a factor of two or three. For SrRu₂O₆ and NaOsO₃ r²SCAN gave the measured easy axis, but a smaller size, by up to about five times, or fifteen with canting left out. For (NH₄)₂ReF₆, with rubidium standing in for its ammonium, it gave about twice the size that a powder's susceptibility suggests, and the other sign.", "The anisotropy is for 0 K, and includes the dipolar energy. We haven't tested the orbital moments against measurements.", "The remaining notes are on the crystal's structure and ground state.", "r²SCAN can choose the wrong magnetic order, or give one to a crystal that really has none."], "caution": "The crystal's structure or ground state is in some doubt; see the notes after the results.", "structure": {"cell": {"a": 8.585}, "sites": [["Ba", "8c", 0.25, 0.25, 0.25], ["Th", "4a", 0, 0, 0], ["Tc", "4b", 0.5, 0.5, 0.5], ["O", "24e", 0.265, 0, 0]], "relaxed_in": "r²SCAN", "starting_structure": "a calculated one from the Alexandria database"}, "values": {"anisotropy_constant_MJ_per_m3": 0.016, "anisotropy_energy_meV_per_magnetic_atom": 0.016, "easy_axis": "c", "direction_is_clear_of_the_known_error": false, "orbital_moments_μB": {"spins along c": {"Tc": -0.059, "O": 0.003}, "spins along a": {"Tc": -0.058, "O": 0.003}}}, "ground_state": {"method": "r²SCAN", "program": "dft", "energy_above_hull_meV_per_atom": 55, "magnetic_order": "antiferromagnetic"}, "notes_on_the_results": {"notes": ["In the calculated order, spins are opposed in 2/3 of the Tc–Tc pairs at 6.07 Å and in none at 8.59 Å. The real crystal's pattern can be another.", "Spin–orbit coupling is added to the collinear state by second variation. In r²SCAN the spin moments within atomic spheres are Tc ±1.70, O ±0.05 μB. Without spin–orbit coupling, and on a rough k-mesh, the gap is about 1.5 eV.", "The easy axis comes out as c. Spins at right angles to it, along a, cost 0.0157 meV per magnetic atom more, so K = 0.0159 MJ/m³, to within about 0.0001 from the k-points and their smearing. K is less than semilocal functionals usually miss by in an insulator, so which direction is easier isn't settled. The order has less symmetry than the crystal, and this is for the domain whose spins are reversed by the shortest step along [011] and kept by that along [110].", "In meV per magnetic atom, the energy along a less that along c is made of +0.0257 from spin–orbit coupling in second variation and −0.0101 from the dipolar fields between the atoms (without a sample's shape). Half the change in each element's spin–orbit energy is Ba −0.0064, Th −0.0251, Tc +0.0593, O +0.0007. That splits what two elements cause together equally between them, and would add up to the first part if second order were exact.", "Orbital moments are means over a site's atoms, projected on orthogonalised (Löwdin) atomic orbitals, in second variation, and positive where parallel to the atom's spin.", "The dipolar part is summed over the spin density of the run without spin–orbit coupling. It leaves out each atom's field on itself, taking an atom to be all the points that lie nearest to it.", "In its projected form, r²SCAN sees the spin density only along the direction that is being tested, so a tilt of the spins away from that direction has no exchange field.", "The finest k-mesh has 256 points, with a smearing of 0.05 eV. The directions are compared by their free energies at that smearing. The PAW data and the cutoff, of 594 eV, are the defaults of the DFT code.", "The remaining notes are on the crystal's structure and ground state.", "Without a U, the gap in r²SCAN of a compound with moments on an open d shell can be several times too narrow."]}, "run_times": {"this_property": ["r²SCAN single point (20 atoms, 32 k-points, spin-polarised): 18 s on 4 vCPUs (Intel Xeon).", "NumPy and SciPy, dipolar sum over the spin density: 12 s on 4 vCPUs (Intel Xeon).", "r²SCAN single point with force-theorem magnetic anisotropy, continued from the converged state, 2 runs (20 atoms, 32 k-points, spin-polarised): 62 s and 2.6 min (256-point k-mesh for the non-self-consistent bands) on 4 vCPUs (Intel Xeon).", "Together these used 16 vCPU-minutes."]}}